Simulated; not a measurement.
{"material": "amorphous La₄₀Ta₃₅Al₂₅ oxide", "nominal_atomic_percent": {"Al": 8.77, "La": 14.04, "O": 64.91, "Ta": 12.28}, "how_its_cells_were_made": "The learned potential PET-MAD-S 1.6 cooled 6 melts of about 103 atoms (starting temperature 4200 to 4500 K) at 92 to 98 K/ps, with its pressure corrected to DFT's, to 45% of their starting temperature, and then to 300 K in a few ps. VASP, in r²SCAN+rVV10 without spin, then relaxed each glass's atoms and volume at 0 K. Springs kept the hot anions from pairing. So fast a quench leaves more disorder than a real glass has, and the composition may really crystallise or unmix.", "cells": 6, "density": {"method": "The volume that VASP's r²SCAN+rVV10 gave after the learned potential's quench.", "known_error": "It was 4% from the measured density (root mean square) in 45 oxide glasses and dense films.", "g_per_cm3": 6.57}, "thermal_conductivity": {"method": "Calculated by the harmonic theory of Allen and Feldman, in r²SCAN+rVV10 without spin, by our plane-wave PAW DFT code. That relaxed each cell's atoms again at its volume, to 0.003 eV/Å, and found its force constants by perturbation theory, at 500 eV and Γ. They were interpolated to 4×4×4 wavevectors, with the long-ranged forces of the Born charges. A mode's diffusivity sums its couplings to the others by the heat flux, and we gave that sum's delta function a Gaussian's standard deviation of 1 to 1.1 meV, which is four spacings of the lower half of the modes. The modes have Bose–Einstein statistics, and the structure is frozen at every temperature. Anharmonicity, the long free paths of sound waves, any electrons' heat and a film's interfaces are left out.", "known_error": "It usually reads low, and it failed its check on films. For about 55 bulk oxide glasses at room temperature, it gave a median 0.8 of the measured value, and 0.65 to 1.1 for eight in ten. About a quarter of those were measured as diffusivities, which we multiplied by our own heat capacities. For 19 oxide and nitride films the median was 0.8 too, but that range was 0.5 to 1.6, and it predicted the changes between one laboratory's films no better than assuming none. In–Zn and In–Ga–Zn oxides read 0.45 to 0.75, and no oxide of Hf or Zr could be checked. Other temperatures are nearly unchecked, and the cold values can be much lower still, as Si₃N₄'s was at 100 K.", "numerical_tests": "In tests on three to fourteen oxide cells each, other k-points, a higher cutoff or HSE06 moved the value at 300 K by under 2%. Twice the atoms moved Al₂O₃'s by 2%, and SiO₂'s by −1 ± 8%. VASP's force constants, with our own sum, agreed within 3% in two cells.", "cautions": ["Some of these results are doubtful; see the notes after them."], "at_300_k_w_per_m_k": 0.721, "its_standard_error_over_the_cells": 0.02, "by_cell_at_300_k_w_per_m_k": {"1": 0.767, "2": 0.653, "3": 0.736, "4": 0.737, "5": 0.752, "6": 0.679}, "thermal_diffusivity_at_300_k_mm2_per_s": 0.318, "by_temperature_w_per_m_k": {"100 K": 0.369, "150 K": 0.501, "200 K": 0.599, "250 K": 0.669, "300 K": 0.721, "400 K": 0.786, "500 K": 0.822, "600 K": 0.845}, "notes_on_the_results": {"cautions": ["In cells 2 and 4, some interpolated modes away from Γ are imaginary, and are left out."]}}, "minimum_thermal_conductivity": {"method": "Cahill and Pohl's formula, for comparison, with the speeds of sound from Voigt's averages of VASP's r²SCAN+rVV10 elastic constants. For those a learned potential proposed how the ions follow a strain.", "known_error": "For about 75 oxides and nitrides, the value at 300 K was a median 1.0 times the measured one, and 0.7 to 1.6 for eight in ten. Such cells' Young's moduli average about a fifth under the measured ones, so the speeds are probably a tenth low.", "longitudinal_and_transverse_speeds_km_per_s": [4.73, 2.45], "at_300_k_w_per_m_k": 0.85, "at_high_temperature_w_per_m_k": 0.93}, "thermodynamics": {"method": "Our harmonic sums over the same r²SCAN+rVV10 modes of our DFT code, at constant volume.", "known_error": "They weren't checked against measurements. They leave out anharmonicity, expansion, the glass transition and the configurational entropy.", "heat_capacity_j_per_g_k": {"100 K": 0.151, "150 K": 0.22, "200 K": 0.274, "250 K": 0.314, "300 K": 0.344, "400 K": 0.384, "500 K": 0.407, "600 K": 0.421}, "vibrational_entropy_at_300_k_j_per_k_and_mole_of_atoms": 20.7, "zero_point_energy_mev_per_atom": 68.6}, "vibrations": {"method": "Our sums over the same harmonic r²SCAN+rVV10 modes and Allen–Feldman diffusivities of our DFT code, with the cells pooled. A participation ratio is 1 where all atoms share a mode's energy equally.", "known_error": "They weren't checked against measurements. In four cells of various glasses, VASP's wavenumbers agreed within about 5 cm⁻¹ (root mean square). So small a cell describes the lowest band poorly, and overstates a localised mode's participation ratio.", "columns": ["per cent of the modes", "their mean diffusivity in mm²/s", "per cent of the conductivity at 300 K", "their mean participation ratio at Γ", "per cent of the infrared intensity at Γ, by the Born charges of every cell"], "by_wavenumber_per_cm": {"0 to 50": [2.4, 0.704, 7.0, 0.15, 0.3], "50 to 100": [9.0, 0.457, 16.9, 0.22, 1.3], "100 to 150": [10.0, 0.362, 14.7, 0.27, 3.1], "150 to 200": [8.7, 0.28, 9.5, 0.35, 4.7], "200 to 250": [7.8, 0.258, 7.7, 0.4, 6.7], "250 to 300": [7.8, 0.282, 8.0, 0.38, 7.9], "300 to 350": [7.5, 0.299, 7.6, 0.37, 10.6], "350 to 400": [7.0, 0.311, 7.0, 0.35, 8.4], "400 to 450": [6.2, 0.295, 5.5, 0.32, 6.8], "450 to 500": [5.3, 0.248, 3.6, 0.27, 5.7], "500 to 550": [4.9, 0.247, 3.1, 0.26, 6.9], "550 to 600": [4.2, 0.245, 2.4, 0.22, 8.5], "600 to 650": [4.1, 0.247, 2.1, 0.22, 8.4], "650 to 700": [3.7, 0.249, 1.7, 0.2, 7.7], "700 to 750": [3.3, 0.256, 1.4, 0.19, 4.8], "750 to 800": [3.0, 0.237, 1.0, 0.15, 3.5], "800 to 850": [2.5, 0.173, 0.6, 0.14, 2.2], "850 to 900": [1.9, 0.107, 0.2, 0.08, 1.8], "900 to 950": [0.8, 0.06, 0.1, 0.05, 0.7], "950 to 1000": [0.1, 0.026, 0.0, 0.02, 0.1]}}, "dielectric_response": {"method": "Perturbation theory in r²SCAN+rVV10 by our DFT code, on a shifted 2×2×2 mesh, with the ions' part from the harmonic modes at Γ. One soft mode can dominate that part in a cell, so these are medians over every cell.", "known_error": "These weren't themselves checked against measurements. In 356 oxide cells both constants were a median 2% above those of a method in VASP, whose static constant erred by about 25% against measured oxides. That one was 1.6 to 1.8 times too high for five of nine films with much La or Zr, and only 0.4 to 0.6 of the four highest measured constants, those of Nb₂O₅, SrTa₂O₆, LaLuO₃ and a bismuth borate.", "electronic_dielectric_constant": 3.97, "static_dielectric_constant": 20.5, "mean_born_charges_e": {"Al": 2.95, "La": 4.25, "O": -2.36, "Ta": 5.55}}, "run_times": ["r²SCAN+rVV10 relaxation, perturbation theory with a field and Allen–Feldman sums in our DFT code, 6 runs (102 to 103 atoms): 463 to 722 s each on 16 vCPUs (AMD EPYC)."]}